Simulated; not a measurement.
{"formula": "NaAm(CO3)2", "space_group": "Pmc2_1", "property": "electric field gradients and quadrupole couplings", "method": {"name": "r²SCAN", "program": "dft", "known_error": "In our tests on 74 crystals, none a known magnet or with a U, 83 quadrupole couplings lay typically 10% from the measured ones, but small ones can be far off, and in four salts with nearly degenerate d orbitals Fe's Mössbauer splittings were mostly 1.6 to 3 times too large."}, "notes": ["The gradients are for atoms at rest. Vzz is the tensor's principal value of largest size. A coupling is the size of eQVzz/h, for the isotope's tabulated quadrupole moment Q (Stone, IAEA, INDC(NDS)-0833, 2021). A site's number counts its element's sites in the structure's order.", "Spin–orbit coupling is left out, which can move the gradients at and beside Am. In our tests it moved some heavy elements' by next to nothing, and Bi's in Bi₂Se₃ by over half.", "The gradients are those of the magnetic state, whose order, uneven filling of the orbitals or slight distortion can give a site a gradient or an asymmetry that the structure's symmetry forbids. Where it makes a site's atoms differ, the largest is given. An NQR line leaves out the hyperfine field of that order, which would split it.", "The remaining notes are on the crystal's structure and ground state.", "Nearly all the compounds of Am from which the hull is built are copies of like elements' compounds, so a missing competing phase is likelier than usual.", "A partly filled 5f shell has several states in r²SCAN, and a calculation can end in one that is up to 0.1 eV per atom above the lowest, with another gap and another ranking of the magnetic orders. In our tests against measurement, r²SCAN bound trivalent americium too weakly, by about 0.8 eV for each Am atom, and tetravalent by 0.4. So it can make americium divalent where it really isn't.", "The ground state's moments on americium are the spins alone, without the orbital moments that spin–orbit coupling brings. In trivalent americium, the usual kind, the orbital moment cancels the spin, so americium may really have no moment.", "r²SCAN puts the filled 5f levels of americium too high and the empty ones too low, so the real gap may be much wider than r²SCAN's, as it was by 1.5 to 2 eV in our tests of three dioxides.", "With spin–orbit coupling a gap in r²SCAN is usually too narrow, so it needn't be nearer the real one than the gap without.", "r²SCAN can choose the wrong magnetic order, or give one to a crystal that really has none."], "caution": "Some of these results are doubtful; see the notes after them.", "structure": {"cell": {"a": 5.119, "b": 6.366, "c": 7.08}, "sites": [["Na", "2a", 0, 0.0275, 0], ["Am", "2b", 0.5, 0.3625, 0.3068], ["C", "2a", 0, 0.4711, 0.9694], ["C", "2b", 0.5, 0.081, 0.7172], ["O", "2a", 0, 0.3483, 0.3892], ["O", "2b", 0.5, 0.2649, 0.6435], ["O", "4c", 0.2204, 0.3814, 0.0031], ["O", "4c", 0.2875, 0.0181, 0.253]], "relaxed_in": "r²SCAN", "starting_structure": "a guess, made by putting other elements into another crystal's structure, with its cell estimated from like compounds, by learned potentials and a fit to DFT's volumes"}, "values": {"sites": {"Na": {"Vzz_1e21_V_per_m2": 1.12, "asymmetry": 0.9, "Vzz_axis": "at 87° to its shortest bond (to O)", "isotope": "23Na", "quadrupole_coupling_size_MHz": 2.83, "highest_NQR_line_MHz": 1.59}, "Am": {"Vzz_1e21_V_per_m2": null}, "C1": {"Vzz_1e21_V_per_m2": 2.96, "asymmetry": 0.09}, "C2": {"Vzz_1e21_V_per_m2": 3.21, "asymmetry": 0.08}, "O1": {"Vzz_1e21_V_per_m2": 9.97, "asymmetry": 0.72, "isotope": "17O", "quadrupole_coupling_size_MHz": 6.17, "highest_NQR_line_MHz": 1.71}, "O2": {"Vzz_1e21_V_per_m2": -12.7, "asymmetry": 0.93, "isotope": "17O", "quadrupole_coupling_size_MHz": 7.86, "highest_NQR_line_MHz": 2.1}, "O3": {"Vzz_1e21_V_per_m2": 11.6, "asymmetry": 0.8, "isotope": "17O", "quadrupole_coupling_size_MHz": 7.2, "highest_NQR_line_MHz": 1.97}, "O4": {"Vzz_1e21_V_per_m2": 10.5, "asymmetry": 0.83, "isotope": "17O", "quadrupole_coupling_size_MHz": 6.52, "highest_NQR_line_MHz": 1.77}}}, "ground_state": {"method": "r²SCAN", "program": "dft", "energy_above_hull_meV_per_atom": 0, "magnetic_order": "antiferromagnetic"}, "notes_on_the_results": {"notes": ["In 10²¹ V/m², Vzz comes out as −22.8 (asymmetry 0.12) at Am. That isn't given as a value, since the f shell may be partly filled, and this calculation can't be relied on for which of its orbitals are filled.", "Where the asymmetry is near 1, Vzz's sign and axis say little.", "The remaining notes are on the crystal's structure and ground state.", "The ground state's band edges weren't searched for again with spin–orbit coupling, so its gap with that may be too wide."]}, "run_times": {"this_property": ["r²SCAN single point with electric field gradients (40 atoms, 80 k-points, spin-polarised): 2.1 min on 16 vCPUs (Intel Xeon)."]}}